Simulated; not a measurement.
{"formula": "KHSO5·H2O", "space_group": "C2/c", "property": "effective masses", "method": {"name": "r²SCAN+rVV10 without spin–orbit coupling or phonons, as the bare bands' conductivity masses, averaged over each edge's carriers at 300 K", "program": "The DFT code and BoltzTraP2 26.3.1"}, "notes": ["The layers lie in the bc plane.", "A carrier's mass is the harmonic mean over directions.", "The distance to the next band is the least at one k-point, among the states within 0.1 eV of the edge.", "A density-of-states mass gives the effective density of states at 300 K, and can lie under the conductivity mass where a band isn't parabolic.", "Values are capped at 50 mₑ. A heavier mass is only rough, and the interpolation's noise can make it far too light.", "Coordinates of k are in the reciprocal axes of the conventional cell.", "The remaining notes are on the crystal's structure and ground state.", "The gap in r²SCAN+rVV10 is typically 20 to 30% too narrow, by our tests."], "caution": "Some of these results are doubtful; see the notes after them.", "structure": {"cell": {"a": 18.001, "b": 7.646, "c": 7.313, "beta": 90.66}, "sites": [["K", "8f", 0.1802, 0.1194, 0.3776], ["H", "8f", 0.0382, 0.1806, 0.0525], ["H", "8f", 0.047, 0.3782, 0.3762], ["H", "8f", 0.0488, 0.3126, 0.5741], ["S", "8f", 0.1516, 0.3595, 0.8568], ["O", "8f", 0.0409, 0.2718, 0.4486], ["O", "8f", 0.0787, 0.4119, 0.7873], ["O", "8f", 0.0888, 0.1235, 0.0424], ["O", "8f", 0.1369, 0.275, 0.0597], ["O", "8f", 0.1856, 0.2237, 0.7477], ["O", "8f", 0.2002, 0.4983, 0.41]], "relaxed_in": "r²SCAN+rVV10", "starting_structure": "a calculated one from the Materials Project"}, "values": {"electron_mass_mₑ": 5.7, "electron_masses_by_direction_mₑ": {"along b": 3.5, "along c": 4.5, "along a": "over 50"}, "electron_mass_within_layers_mₑ": 4.0, "electron_density_of_states_mass_mₑ": 4.9, "effective_density_of_conduction_states_at_300_K_per_cm3": 2.7e+20, "conduction_bottom_at": "zone-boundary point k = (1, 0, 0)", "distance_to_the_next_conduction_band_eV": 0.08, "hole_mass_mₑ": 25, "hole_masses_by_direction_mₑ": {"along c": 19, "along a": 27, "along b": 33}, "hole_mass_within_layers_mₑ": 24, "hole_density_of_states_mass_mₑ": 16, "effective_density_of_valence_states_at_300_K_per_cm3": 1.6e+21, "valence_top_at": "zone-boundary point k = (0.5, 0.5, 0)", "distance_to_the_next_valence_band_eV": 0.0}, "ground_state": {"method": "r²SCAN+rVV10", "program": "dft", "energy_above_hull_meV_per_atom": 96, "magnetic_order": "none"}, "notes_on_the_results": {"notes": ["Electrons, whose edge lies at the zone-boundary point k = (1, 0, 0): 3.50 mₑ along b, 4.52 along c and 54 along a, with a harmonic mean of 5.71. Within the layers the mass runs from 3.50 mₑ along b to 4.52 along c, with a harmonic mean of 3.95. Their density-of-states mass, with all bands and valleys, is 4.88 mₑ. At the edge's own wavevector, the next band lies 0.33 eV higher. Among the states within 0.1 eV of the edge, that vertical distance falls to about 0.08 eV."], "on_the_method": {"known_error": "We have no test on bands as narrow as its electrons' and holes', whose masses depend strongly on the functional, and whose real carriers often hop as small polarons."}}, "run_times": {"this_property": ["r²SCAN+rVV10 single point with band energies, 5 runs (44 atoms, 24 k-points): from 7 s (bands at 1 k-point) to 57 s (bands at 320 k-points) on 16 vCPUs (AMD EPYC), summing to 2.8 min.", "BoltzTraP2, band interpolation and Boltzmann transport (44 atoms, 15 bands, 195 irreducible k-points): 5 s on 4 vCPUs (AMD EPYC).", "Together these used 45 vCPU-minutes."]}}